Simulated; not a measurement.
{"formula": "CuIn3P2S2", "space_group": "P-4m2", "property": "Seebeck coefficient against doping and temperature", "of": {"carriers": "holes"}, "method": {"name": "Boltzmann equation at a constant relaxation time, on r²SCAN's bands with spin–orbit coupling", "program": "The DFT code and BoltzTraP2 26.3.1", "known_error": "In our tests on 18 doped crystals with gaps under 1 eV in r²SCAN, it missed 76 measured coefficients by 24 μV/K in the median, and nine in ten by under 100. Our checks add no k-points between the lines that a note describes, so a value can occasionally be off by several times what they show, above all where many bands cross near an edge, as in a supercell."}, "notes": ["The undoped values hang on the gap, and the coefficient above all on the assumption that electrons and holes have the same relaxation time. At 300 K they hold only for a perfect crystal, since a real one's defects can outnumber so few carriers.", "Each mass is that of one parabolic band with as many holes and the same conductivity or Seebeck coefficient. Those are of the holes alone, and count the undoped crystal's own among them.", "The values without an axis are for grains of all orientations side by side.", "While one sign of carrier conducts, the coefficient depends on how the relaxation time changes with energy, and not on its length. The second set of values has scattering in proportion to the density of states, which in doped crystals missed measurements by more, nearly always falling short, and sometimes had the wrong sign.", "Doping only moves the Fermi level in the static crystal's bands, which is crude at 10²¹ per cm³. Phonon drag and polarons are left out, and whether the crystal can be so doped or so heated isn't calculated.", "The remaining notes are on the crystal's structure and ground state.", "r²SCAN puts Cu's and Ag's filled d levels too high, so such a compound's gap is typically 0.6 to 1.1 eV too narrow, and can close."], "caution": "Some of these results are doubtful; see the notes after them.", "values": {"net_doping_per_cm3": [1e+18, 1e+19, 1e+20, 1e+21], "seebeck_coefficient_microvolt_per_K": {"300 K": [569, 392, 223, 87], "600 K": [-176, 252, 318, 144], "900 K": [-142, -93, 297, 182]}, "seebeck_coefficient_with_scattering_by_density_of_states_microvolt_per_K": {"300 K": [null, 251, 102, 60], "600 K": [-197, -308, -75, 93], "900 K": [-115, -149, -260, 32]}, "seebeck_coefficient_by_axis_microvolt_per_K": {"a": {"300 K": [587, 407, 234, 94], "600 K": [-154, 304, 330, 153], "900 K": [-127, -57, 323, 191]}, "c": {"300 K": [527, 356, 191, 55], "600 K": [-215, 108, 270, 97], "900 K": [-169, -163, 182, 128]}}, "conductivity_over_relaxation_time_1e18_per_ohm_m_s": {"300 K": [0.02, 0.19, 1.8, 14], "600 K": [0.29, 0.21, 1.4, 13], "900 K": [1.4, 0.98, 1.4, 12]}, "conductivity_over_relaxation_time_by_axis_1e18_per_ohm_m_s": {"a": {"300 K": [0.021, 0.21, 1.9, 17], "600 K": [0.28, 0.23, 1.7, 16], "900 K": [1.3, 0.97, 1.7, 15]}, "c": {"300 K": [0.018, 0.17, 1.4, 7.9], "600 K": [0.32, 0.16, 0.89, 6.1], "900 K": [1.5, 0.99, 0.79, 4.8]}}, "undoped_seebeck_coefficient_microvolt_per_K": {"300 K": -389, "600 K": -195, "900 K": -144}, "undoped_seebeck_coefficient_with_scattering_by_density_of_states_microvolt_per_K": {"300 K": -405, "600 K": -173, "900 K": -111}, "undoped_seebeck_coefficient_by_axis_microvolt_per_K": {"a": {"300 K": -378, "600 K": -183, "900 K": -131}, "c": {"300 K": null, "600 K": -215, "900 K": -168}}, "undoped_conductivity_over_relaxation_time_1e18_per_ohm_m_s": {"300 K": 0.0096, "600 K": 0.37, "900 K": 1.4}, "undoped_conductivity_over_relaxation_time_by_axis_1e18_per_ohm_m_s": {"a": {"300 K": 0.0089, "600 K": 0.35, "900 K": 1.4}, "c": {"300 K": null, "600 K": 0.42, "900 K": 1.5}}, "undoped_carriers_of_each_sign_per_cm3": {"300 K": 2.8e+16, "600 K": 1.4e+18, "900 K": 6.9e+18}, "fermi_level_below_the_valence_band_top_eV": {"300 K": [-0.1, -0.04, 0.03, 0.13], "600 K": [-0.25, -0.17, -0.04, 0.11], "900 K": [-0.34, -0.29, -0.13, 0.07]}, "conductivity_mass_in_electron_masses": {"300 K": [1.4, 1.4, 1.6, 2.1], "600 K": [1.9, 1.9, 2.0, 2.2], "900 K": [2.2, 2.2, 2.3, 2.4]}, "seebeck_mass_in_electron_masses": {"300 K": [2.1, 2.1, 2.5, 3.1], "600 K": [2.8, 2.8, 2.8, 2.9], "900 K": [2.8, 2.8, 2.8, 2.8]}, "highest_power_factor_over_relaxation_time_1e10_W_per_m_K2_s": {"300 K": 12, "600 K": 26, "900 K": 38}, "doping_at_that_power_factor_per_cm3": {"300 K": 5e+20, "600 K": 8e+20, "900 K": 1e+21}, "seebeck_coefficient_at_that_power_factor_microvolt_per_K": {"300 K": 132, "600 K": 160, "900 K": 182}, "gap_of_these_bands_eV": 0.27}, "structure": {"cell": {"a": 4.082, "c": 11.261}, "sites": [["Cu", "1a", 0, 0, 0], ["In", "1d", 0, 0, 0.5], ["In", "2f", 0.5, 0.5, 0.2325], ["P", "2g", 0, 0.5, 0.3658], ["S", "2g", 0, 0.5, 0.8981]], "relaxed_in": "r²SCAN", "starting_structure": "a calculated one, made by putting other elements into a structure from the Materials Project or the Crystallography Open Database and relaxing it with the learned potential PET-OMat"}, "ground_state": {"method": "r²SCAN", "program": "dft", "energy_above_hull_meV_per_atom": 15, "magnetic_order": "none"}, "notes_on_the_results": {"notes": ["The undoped crystal's own electrons and holes change the coefficient by 10 μV/K or more up to 10¹⁸ per cm³ at 300 K, up to 10¹⁹ at 600 K and up to 10²⁰ at 900 K, and the second set's often at heavier doping and lower temperature too. Those values, of which some even have their sign reversed, hang on the gap, and on giving electrons and holes the same relaxation time. r²SCAN usually makes a gap too narrow. HSE06 gives these bands a gap of 1.02 eV.", "The bands have a gap of 0.27 eV, against a gap of 0.29 eV without spin–orbit coupling.", "Within 0.3 eV of their top, the valence bands have maxima at Γ (one valley), at Γ (one valley, 0.07 eV lower) and at Γ (one valley, 0.09 eV lower).", "The sums count the calculated bands' states within 1.2 eV of the band edges, with BoltzTraP2's limit on the Fermi function's argument (fd._FD_XMAX) set to 60. For the second set, our script finds the mean squared velocity at each energy in bins of 0.005 meV, on up to eight randomly shifted k-meshes.", "BoltzTraP2 interpolated the bands from 523 k-points that symmetry leaves distinct, and misses further points near the edges by about 1 meV. The crystal's lattice planes lie up to 11.3 Å apart, so each k-point near a band edge was put on a line of 16 across the zone, at right angles to those planes. As a check, the sums were repeated with lines of half as many, and with a Fourier series that is smoother from one line to the next, and on a coarser mesh of the interpolated bands, each time with other random shifts. That changes the given tables of Seebeck coefficients and conductivities by 5% or less, with a coefficient's size taken as at least 86 μV/K and at most 500. Any that it changes by over 5%, or doesn't give, is null, as is an axis's coefficient wherever its conductivity is. So is any mass or power factor that rests on one, or itself changes by over 10%, or whose best doping isn't settled.", "The highest power factor is sought among the dopings of 10¹⁷ to 10²¹ per cm³ that give the coefficient the carriers' own sign, and leave the Fermi level within 0.5 eV of the gap. At 900 K it is still rising at one of those limits."]}, "run_times": {"this_property": ["r²SCAN+SOC single point with band energies, 4 runs (8 atoms, 100 k-points): from 13 s (bands at 30 k-points) to 30 s (bands at 66 k-points) on 16 vCPUs (AMD EPYC), summing to 76 s.", "r²SCAN+SOC single point with band energies, 2 runs (8 atoms, 100 k-points): 2.5 min (bands at 197 k-points) and 2.8 min (bands at 196 k-points) on 4 vCPUs (Intel Xeon).", "BoltzTraP2, band interpolation and Boltzmann transport, 4 runs (8 atoms, 8 bands): from 18 s (318 irreducible k-points) to 40 s (523 irreducible k-points) on 4 vCPUs (AMD EPYC), summing to 97 s.", "BoltzTraP2, band interpolation and search for valleys (8 atoms, 8 bands, 136 irreducible k-points): 7 s on 4 vCPUs (Intel Xeon).", "Together these used 48 vCPU-minutes."]}}